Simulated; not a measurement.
{"material": "NbZn₃ on c-BN(001)", "family": "contacts to nitride semiconductors", "design": {"semiconductor": "c-BN", "face": "(001)", "contact": "NbZn3"}, "name": "NbZn₃ on c-BN(001)", "semiconductor": "c-BN", "semiconductor_face": "(001)", "contact": "NbZn3", "contact_structure": "relaxed from COD 2310977", "contact_space_group": "Pm-3m", "spin": "none, so any magnetic order is left out", "terminating_element": null, "segregated_element": null, "method": "Periodic cells of alternating semiconductor and contact, each with two interfaces and its own orientation of the contact, which takes the strain. The learned potential PET-MAD chose each cell's endings and arrangement. Our DFT code then relaxed all but the semiconductor's middle in r²SCAN (PAW, 480 eV). A barrier joins r²SCAN's Fermi level to the bulk's HSE06 band edges through the electrostatic potential in that middle, with spin–orbit coupling in the valence edge. It and the interface energy are means of the cell's two interfaces. The interface energy is against the bulk semiconductor and the strained contact, whose strain energy is the learned potential's, at the chemical potentials given, which are in the middle of any range that is left free, and against the pure element for any added atoms. That with no reservoir has each cell at the potentials that favour it least, of those that the two crystals allow. A relaxation has settled once its forces are under 0.12 eV/Å and the next step promises under 0.03 eV, or once they are under 0.35 eV/Å and two steps have gained under 0.03 eV.", "check_against_measurements": {"summary": "This method failed its comparison with measurements on such contacts. Against published electron barriers of 13 contacts on GaN and AlN, it was 1.16 eV off (root mean square), though studies of n-type and p-type layers differ by more than that among themselves. Within one study, the difference between two contacts was 1.00 eV off, which is worse than the 0.42 eV of predicting none. AlGaN₂, BN, most compounds and interface energies are unchecked. That comparison came before the search was made to favour stoichiometric faces, and a rerun of most of its cases was still worse than predicting none. The calculated gaps of GaN and AlN are 3.15 and 5.61 eV, against a measured 3.43 (Liu et al., MRS Proceedings) and 6.02 (Physical Review B 82, 075208, 2010). So these values are this method's, and aren't known to be a real contact's.", "properties": {}}, "notes": ["with one cell, the barrier is that of the arrangement found, and another search could give a different one", "every interface is clean and at 0 K; the search lets the outer 3 to 4 Å of each crystal mix, which for a reactive metal can take up most or all of the contact, as that may be only 11 Å thick", "the search is short and can miss the lowest arrangement, and the barriers have no image lowering or band bending", "the k-mesh is shifted to leave out the zone's centre, so states at a band's very edge aren't sampled; a negative barrier means that the Fermi level lies in the band, and its size is rough", "VASP supplied the band edges' small steps from the k-mesh to the true extrema, and the spin–orbit shift", "in choosing the cells, any more or less N than a stoichiometric face has was priced at whichever end of the semiconductor's range of chemical potentials favours it least"], "electron_barrier_eV": 3.21, "hole_barrier_eV": 2.57, "hse06_band_gap_eV": 5.78, "interface_energy_J_per_m2": 4.23, "interface_energy_with_no_reservoir_J_per_m2": 4.68, "values_are": "means over the cells", "cells_without_a_result": 0, "barrier_standard_error_eV": 0.96, "barrier_standard_error_is": "from the difference between a cell's two interfaces", "chemical_potentials_against_the_elements_eV": {"B": -1.32, "N": -1.32, "Nb": -0.41, "Zn": -0.14}, "cells": [{"contact_face": "(100)", "contact_strains_percent": [3.5, 3.5], "area_angstrom2": 32.6, "formula": "B46N47Nb8Zn20", "electron_barrier_eV": 3.21, "hole_barrier_eV": 2.57, "interface_energy_J_per_m2": 4.23, "rough_electron_barriers_at_the_semiconductors_upper_and_lower_faces_from_the_field_in_its_middle_eV": [4.17, 2.25], "k_mesh": [6, 6, 1], "largest_force_eV_per_angstrom": 0.285, "relaxation_settled": true, "thickest_mixed_layer_angstrom": 0.0, "contact_atoms": 28, "contact_atoms_over_3.6_angstrom_from_the_semiconductors": 15, "structure_from_the_learned_potential": {"lattice_angstrom": [[2.555, 5.11, 0.0], [-5.11, 2.555, 0.0], [1.241, -2.534, 30.612]], "species": ["Zn", "Zn", "Zn", "Zn", "Nb", "Nb", "Zn", "Zn", "N", "N", "N", "B", "B", "B", "B", "B", "N", "N", "N", "N", "N", "B", "B", "B", "B", "B", "N", "N", "N", "N", "N", "B", "B", "B", "B", "B", "N", "N", "N", "N", "N", "B", "B", "B", "B", "B", "N", "N", "N", "N", "N", "B", "B", "B", "B", "B", "N", "N", "N", "N", "N", "B", "B", "B", "B", "B", "N", "N", "N", "N", "N", "B", "B", "B", "B", "B", "N", "N", "N", "N", "N", "B", "B", "B", "B", "B", "N", "N", "N", "N", "N", "B", "B", "B", "B", "B", "N", "N", "N", "N", "B", "Nb", "Nb", "Zn", "Zn", "Zn", "Zn", "Zn", "Zn", "Zn", "Zn", "Nb", "Nb", "Zn", "Zn", "Zn", "Zn", "Zn", "Zn", "Nb", "Nb"], "cartesian_positions_angstrom": [[-3.826, 2.514, -11.64], [-1.279, 1.252, -11.657], [-0.004, 3.804, -11.465], [-2.553, 5.088, -11.347], [0.468, 1.361, -9.526], [-0.415, 6.329, -9.479], [1.454, 4.204, -9.398], [-1.434, 3.47, -9.379], [1.284, 2.634, -8.102], [-3.85, 2.556, -8.093], [-1.28, 5.044, -8.099], [-2.553, 5.109, -7.277], [-2.69, 2.548, -7.18], [0.177, 2.574, -7.16], [-0.164, 5.1, -7.168], [-4.97, 2.558, -7.153], [-0.015, 1.288, -6.334], [0.001, 3.835, -6.327], [-2.545, 3.818, -6.323], [0.009, 6.378, -6.326], [-2.567, 6.398, -6.318], [-1.286, 3.822, -5.406], [-1.277, 1.283, -5.413], [1.288, 3.844, -5.402], [-3.813, 3.835, -5.389], [-1.295, 6.392, -5.39], [-1.286, 5.11, -4.525], [1.271, 5.116, -4.518], [-1.28, 2.552, -4.518], [-3.83, 5.114, -4.52], [-3.832, 2.557, -4.513], [-0.008, 5.112, -3.6], [-2.551, 2.555, -3.594], [-2.558, 5.11, -3.596], [-0.002, 0.002, -3.598], [-0.001, 2.553, -3.599], [0.0, 6.387, -2.71], [-2.555, 3.832, -2.71], [-2.555, 6.387, -2.71], [0.0, 1.278, -2.71], [0.0, 3.832, -2.71], [1.278, 3.832, -1.807], [-1.278, 1.278, -1.807], [-1.278, 3.832, -1.807], [-1.278, 6.387, -1.807], [-3.832, 3.832, -1.807], [1.278, 5.11, -0.903], [-1.278, 2.555, -0.903], [-1.278, 5.11, -0.903], [-3.832, 2.555, -0.903], [-3.832, 5.11, -0.903], [-2.555, 5.11, 0.0], [0.0, 0.0, 0.0], [0.0, 2.555, 0.0], [0.0, 5.11, 0.0], [-2.555, 2.555, 0.0], [-2.555, 6.387, 0.903], [0.0, 1.278, 0.903], [0.0, 3.832, 0.903], [0.0, 6.387, 0.903], [-2.555, 3.832, 0.903], [-1.278, 3.832, 1.807], [-1.278, 6.387, 1.807], [-3.832, 3.832, 1.807], [1.278, 3.832, 1.807], [-1.278, 1.278, 1.807], [-1.278, 5.11, 2.71], [-3.832, 2.555, 2.71], [-3.832, 5.11, 2.71], [1.278, 5.11, 2.71], [-1.278, 2.555, 2.71], [-0.0, 2.56, 3.609], [0.002, 5.112, 3.606], [-2.552, 2.548, 3.612], [-2.556, 5.108, 3.608], [-0.001, -0.002, 3.604], [-2.561, 6.388, 4.5], [-2.558, 3.826, 4.516], [-0.007, 1.277, 4.507], [0.001, 3.844, 4.508], [0.006, 6.377, 4.514], [-1.281, 6.368, 5.387], [-3.848, 3.83, 5.404], [1.276, 3.857, 5.401], [-1.27, 3.838, 5.412], [-1.27, 1.28, 5.429], [1.273, 2.586, 6.269], [-3.832, 2.513, 6.272], [-1.294, 5.105, 6.31], [-1.274, 2.564, 6.334], [1.284, 5.129, 6.34], [-2.583, 5.095, 7.192], [-2.555, 2.534, 7.211], [-2.527, 7.575, 7.222], [0.014, 2.656, 7.228], [-0.015, 5.155, 7.27], [-2.866, 3.815, 8.084], [-2.581, 6.305, 8.092], [-0.071, 3.906, 8.092], [-2.512, 1.313, 8.099], [0.629, 1.276, 8.266], [-3.826, 2.052, 9.516], [1.077, 3.122, 9.538], [-1.103, 1.044, 9.608], [-1.526, 4.15, 9.622], [-0.029, 5.113, 11.511], [-1.331, 2.583, 11.603], [-3.864, 3.833, 11.724], [-2.566, 6.343, 11.727], [-0.679, 0.639, 13.456], [-1.943, 4.458, 13.48], [0.588, 3.212, 13.492], [-3.216, 1.885, 13.493], [-0.031, 5.104, 15.378], [-3.866, 3.825, 15.347], [-2.589, 6.381, 15.38], [-1.314, 2.544, 15.355], [-0.669, 0.641, 17.256], [-1.958, 4.456, 17.26], [0.568, 3.149, 17.237], [-3.196, 1.945, 17.246]]}, "structure_relaxed_in_r2scan": {"lattice_angstrom": [[2.555, 5.11, 0.0], [-5.11, 2.555, 0.0], [1.161, -2.525, 30.627]], "species": ["Zn", "Zn", "Zn", "Zn", "Nb", "Nb", "Zn", "Zn", "N", "N", "N", "B", "B", "B", "B", "B", "N", "N", "N", "N", "N", "B", "B", "B", "B", "B", "N", "N", "N", "N", "N", "B", "B", "B", "B", "B", "N", "N", "N", "N", "N", "B", "B", "B", "B", "B", "N", "N", "N", "N", "N", "B", "B", "B", "B", "B", "N", "N", "N", "N", "N", "B", "B", "B", "B", "B", "N", "N", "N", "N", "N", "B", "B", "B", "B", "B", "N", "N", "N", "N", "N", "B", "B", "B", "B", "B", "N", "N", "N", "N", "N", "B", "B", "B", "B", "B", "N", "N", "N", "N", "B", "Nb", "Nb", "Zn", "Zn", "Zn", "Zn", "Zn", "Zn", "Zn", "Zn", "Nb", "Nb", "Zn", "Zn", "Zn", "Zn", "Zn", "Zn", "Nb", "Nb"], "cartesian_positions_angstrom": [[-3.83, 2.564, -11.704], [-1.267, 1.279, -11.58], [0.01, 3.846, -11.438], [-2.548, 5.122, -11.348], [0.629, 1.411, -9.579], [-0.615, 6.277, -9.578], [1.425, 4.27, -9.33], [-1.422, 3.424, -9.342], [1.286, 2.654, -8.074], [-3.83, 2.566, -8.115], [-1.28, 5.034, -8.075], [-2.551, 5.121, -7.258], [-2.661, 2.573, -7.187], [0.138, 2.588, -7.17], [-0.126, 5.103, -7.176], [-5.001, 2.563, -7.187], [-0.005, 1.296, -6.335], [0.006, 3.846, -6.314], [-2.551, 3.834, -6.313], [0.018, 6.396, -6.337], [-2.546, 6.41, -6.316], [-1.282, 3.827, -5.408], [-1.272, 1.28, -5.424], [1.296, 3.841, -5.412], [-3.817, 3.83, -5.399], [-1.282, 6.389, -5.404], [-1.282, 5.112, -4.513], [1.272, 5.113, -4.516], [-1.281, 2.552, -4.512], [-3.832, 5.112, -4.515], [-3.84, 2.552, -4.51], [-0.003, 5.11, -3.607], [-2.56, 2.554, -3.605], [-2.557, 5.11, -3.603], [-0.007, 0.001, -3.604], [-0.001, 2.554, -3.607], [0.0, 6.387, -2.71], [-2.555, 3.832, -2.71], [-2.555, 6.387, -2.71], [0.0, 1.278, -2.71], [0.0, 3.832, -2.71], [1.278, 3.832, -1.807], [-1.278, 1.278, -1.807], [-1.278, 3.832, -1.807], [-1.278, 6.387, -1.807], [-3.832, 3.832, -1.807], [1.278, 5.11, -0.903], [-1.278, 2.555, -0.903], [-1.278, 5.11, -0.903], [-3.832, 2.555, -0.903], [-3.832, 5.11, -0.903], [-2.555, 5.11, 0.0], [0.0, 0.0, 0.0], [0.0, 2.555, 0.0], [0.0, 5.11, 0.0], [-2.555, 2.555, 0.0], [-2.555, 6.387, 0.903], [0.0, 1.278, 0.903], [0.0, 3.832, 0.903], [0.0, 6.387, 0.903], [-2.555, 3.832, 0.903], [-1.278, 3.832, 1.807], [-1.278, 6.387, 1.807], [-3.832, 3.832, 1.807], [1.278, 3.832, 1.807], [-1.278, 1.278, 1.807], [-1.278, 5.11, 2.71], [-3.832, 2.555, 2.71], [-3.832, 5.11, 2.71], [1.278, 5.11, 2.71], [-1.278, 2.555, 2.71], [-0.001, 2.546, 3.62], [0.002, 5.104, 3.619], [-2.553, 2.545, 3.623], [-2.557, 5.11, 3.617], [-0.001, -0.0, 3.615], [-2.564, 6.389, 4.501], [-2.556, 3.826, 4.513], [0.006, 1.273, 4.52], [0.001, 3.83, 4.512], [0.007, 6.374, 4.52], [-1.289, 6.376, 5.403], [-3.836, 3.83, 5.422], [1.277, 3.852, 5.422], [-1.274, 3.836, 5.429], [-1.262, 1.279, 5.446], [1.272, 2.587, 6.29], [-3.836, 2.517, 6.286], [-1.293, 5.108, 6.31], [-1.268, 2.56, 6.346], [1.285, 5.128, 6.349], [-2.576, 5.1, 7.212], [-2.563, 2.526, 7.212], [-2.536, 7.581, 7.257], [0.02, 2.642, 7.253], [-0.021, 5.157, 7.257], [-2.863, 3.795, 8.085], [-2.584, 6.314, 8.124], [-0.078, 3.917, 8.086], [-2.512, 1.295, 8.105], [0.666, 1.284, 8.292], [-3.75, 2.004, 9.561], [1.008, 3.202, 9.551], [-1.089, 1.119, 9.586], [-1.586, 4.099, 9.602], [-0.095, 5.164, 11.472], [-1.413, 2.588, 11.572], [-3.887, 3.895, 11.692], [-2.644, 6.411, 11.716], [-0.748, 0.687, 13.407], [-1.999, 4.506, 13.467], [0.493, 3.261, 13.484], [-3.286, 1.92, 13.49], [-0.109, 5.151, 15.38], [-3.943, 3.872, 15.323], [-2.671, 6.438, 15.365], [-1.383, 2.58, 15.36], [-0.734, 0.692, 17.27], [-2.039, 4.494, 17.254], [0.521, 3.196, 17.243], [-3.287, 1.996, 17.243]]}}], "notes_on_the_results": {"notes": ["the search could add or remove atoms at the chemical potentials given, as if from a reservoir, and the interface energy includes what that gained; had the two crystals been their only source, with pure elements left over, the same cells would give 4.68 J/m², or less if those elements reacted in turn"]}, "run_times": ["structure search with the learned potential PET-MAD (121 atoms): 658 s on 16 vCPUs (Intel Xeon).", "r²SCAN relaxation in our DFT code (121 atoms): 137 s on 16 vCPUs (Intel Xeon).", "r²SCAN single point in our DFT code (121 atoms): 429 s on 16 vCPUs (Intel Xeon)."]}